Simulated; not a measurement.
{"material": "amorphous SiO₂/largely crystalline HfO₂ with an oxide layer of 50% B and 50% Ce", "family": "dipole layers between amorphous silica and largely crystalline hafnia", "design": {"dopant": "B", "codopant": "Ce", "share": 50}, "added_cations_1e14_per_cm2": {"B": 3.63, "Ce": 3.63}, "method": "Learned potentials made this structure. NEP89 quenched the two films, and PET-MAD relaxed them, and then, with every mass set to 25 u, melted the middle of the stack at 5000 K, held it at 3200 K for 4.5 ps, cooled it to 1400 K in 9 ps and then to 100 K, and relaxed it. r²SCAN at 500 eV (PAW, Γ point, dipole correction) then relaxed it for up to 12 steps, towards 0.12 eV/Å. Atoms tagged 0 stayed where the potentials put them, and those tagged 2 moved as one body. The undoped stacks' and crystalline oxides' values were calculated beforehand in the DFT code, with the same PAW files. A threshold shift is the vacuum step of a blank, which is the same stack with a layer of HfO₂, less this stack's.", "check_against_measurements": "This method missed its check: for six elements, differences between mean shifts were 0.32 V off, where 0.25 was allowed and predicting no change gives 0.44. That supports a large change's direction, and not its size. The other quantities are unchecked. No measured shift was compared for B. No measured shift was compared for Ce.", "limits": "There is no silicon channel, gate metal or fixed charge, and the layer was put at the interface by hand. The potentials have no explicit long-range electrostatics. PET-MAD's energies favour large dipoles more than r²SCAN's do, so it probably exaggerates differences between layers. The slab's free faces can set its gap. The melt's height is fixed by an assumed volume for each oxide, which the added thickness mostly repeats.", "note": "This is one small glass. Its step scatters from glass to glass by 0.6 to 1.2 V, depending on the layer, so only the mean of many is a prediction. A state's shares are as the DFT code divides it among the atoms, and another division would give other shares.", "zero_of_the_shifts": "The blank only adds HfO₂ to HfO₂, which should shift nothing, yet its vacuum step lies 0.26 ± 0.05 V from that of the stack with no layer, for an unknown cause. So the zero of these shifts is unsure by about that much, and those from the blank were mostly more negative than the measured ones.", "threshold_shift_of_all_cells_V": {"mean": -0.518, "standard_error": 0.064, "cells": 124, "mean_from_the_stack_with_no_layer": -0.257}, "r2SCAN": {"vacuum_step_hafnia_less_silica_eV": 0.458, "slab_gap_eV": 1.19, "highest_filled_state_shares": {"Si": 0.0, "O": 0.94, "Hf": 0.05, "B": 0.0, "Ce": 0.01}, "lowest_empty_state_shares": {"Si": 0.0, "O": 0.04, "Hf": 0.0, "B": 0.0, "Ce": 0.96}, "threshold_shift_V": -0.854, "largest_force_left_eV_per_angstrom": 0.081, "dopants": {"B": {"effective_coordination_number": 2.98, "oxygen_bond_angstrom": 1.371, "share_of_its_oxygens_on_Si": 0.17, "share_of_its_oxygens_on_Hf": 0.83}, "Ce": {"effective_coordination_number": 5.57, "oxygen_bond_angstrom": 2.288, "share_of_its_oxygens_on_Si": 0.17, "share_of_its_oxygens_on_Hf": 0.92}}, "Si_O_Si_bridges": 44, "oxygens_on_one_Si": 8, "O_O_bonds": 0}, "structure_from_the_learned_potentials": {"cell_angstrom": [10.5, 10.5, 30.0], "elements": "Si O O Si Si Si Si O O Si Si O Si O O O O O O Si O O Si O O O O Si O Si O Si O O O O O O Si O O O Si O Si O Si Si O Si O Si Si O O Si O O O O O O O Si O Si O O O O O O O O O O Hf O O O O O O Hf Hf O Hf Hf Hf Hf O Hf O O Hf Hf Hf O O O O O O Hf Hf O O O O O O O Hf O O Hf O O O O O Hf O Hf O O O O O O O Hf O Hf O Hf Hf O O O Hf O Hf Hf O B O Ce O B Ce O O O O Ce O O B O Ce B O O O O", "tags": "1110011111001010100011011001101010001010101110000111001010011011011101011112112112111111121112112111212211211121221112212111221212211211211122111111111111111111111111", "positions_angstrom": [[9.304, 0.844, 13.409], [4.057, 4.318, 10.704], [3.154, 8.21, 11.676], [3.596, 3.694, 6.588], [5.059, 10.08, 8.408], [7.705, 4.793, 11.899], [3.131, 0.604, 14.448], [9.93, 10.379, 12.28], [10.171, 2.259, 13.516], [1.624, 7.582, 11.558], [6.963, 6.134, 8.175], [6.933, 4.547, 8.466], [9.864, 9.533, 10.904], [4.485, 0.013, 5.197], [6.159, 4.694, 12.302], [4.47, 0.942, 7.712], [4.562, 10.283, 14.722], [0.477, 1.61, 7.855], [4.698, 9.013, 7.26], [1.615, 8.083, 7.047], [3.784, 4.883, 13.306], [10.2, 5.738, 9.333], [4.222, 6.594, 6.541], [0.273, 4.052, 11.495], [7.999, 3.777, 10.661], [10.227, 4.294, 7.197], [6.672, 10.283, 8.574], [4.526, 8.978, 11.223], [2.715, 0.911, 12.869], [5.058, 1.201, 6.194], [8.66, 4.319, 13.085], [3.952, 9.093, 5.796], [9.943, 0.057, 9.662], [4.401, 7.62, 5.26], [2.312, 8.982, 5.837], [0.42, 6.954, 6.974], [0.803, 7.51, 12.948], [8.428, 6.353, 7.473], [4.248, 3.116, 9.603], [5.656, 6.439, 7.283], [0.664, 8.575, 10.697], [4.059, 3.789, 8.135], [3.871, 1.293, 11.803], [3.437, 1.842, 10.319], [7.216, 3.254, 9.355], [4.502, 2.638, 5.744], [7.608, 0.792, 7.675], [0.862, 3.185, 7.672], [8.03, 2.126, 8.547], [7.293, 7.632, 10.886], [8.554, 1.057, 17.832], [0.807, 4.902, 10.209], [9.959, 5.845, 7.713], [2.048, 3.235, 6.572], [8.432, 8.766, 10.863], [10.395, 0.1, 8.108], [6.866, 7.137, 9.415], [1.39, 3.783, 9.098], [3.802, 5.15, 5.939], [4.356, 9.399, 9.669], [4.789, 10.458, 11.854], [8.996, 0.065, 7.246], [0.51, 4.694, 14.106], [4.678, 4.126, 12.185], [0.916, 9.347, 7.848], [10.211, 3.83, 13.022], [5.786, 2.599, 9.73], [5.873, 8.125, 11.54], [6.688, 1.162, 6.359], [1.732, 6.112, 10.837], [2.917, 7.122, 7.455], [7.957, 6.361, 11.628], [4.003, 2.332, 20.696], [5.177, 4.332, 17.769], [0.498, 9.01, 19.874], [6.864, 0.244, 24.803], [3.877, 3.211, 16.637], [1.525, 7.488, 18.064], [8.794, 6.021, 23.162], [10.0, 3.655, 17.034], [1.888, 3.475, 16.292], [10.058, 3.98, 22.421], [0.312, 5.963, 19.896], [8.538, 8.878, 16.123], [9.486, 1.819, 16.268], [10.008, 2.369, 19.57], [10.282, 0.286, 19.008], [6.006, 5.662, 20.032], [0.321, 2.33, 21.474], [5.392, 5.821, 23.672], [9.275, 7.537, 21.008], [5.773, 2.185, 21.693], [5.375, 9.696, 18.423], [3.705, 9.412, 23.63], [7.062, 9.799, 19.765], [10.458, 5.924, 21.942], [7.731, 7.599, 22.456], [3.646, 2.03, 14.998], [10.312, 9.231, 17.254], [2.834, 10.019, 18.054], [6.777, 4.822, 24.646], [5.321, 1.709, 17.077], [0.497, 7.522, 22.926], [5.624, 9.863, 23.612], [5.336, 9.372, 16.418], [6.634, 8.233, 20.823], [7.538, 2.687, 22.713], [6.436, 5.977, 21.95], [6.6, 3.74, 20.14], [4.101, 5.267, 20.224], [2.116, 2.484, 22.547], [3.46, 7.663, 21.21], [2.869, 0.556, 22.375], [6.19, 7.891, 23.782], [7.084, 10.243, 15.745], [9.878, 7.609, 18.874], [1.697, 4.975, 18.238], [6.51, 0.276, 21.995], [4.75, 4.108, 22.649], [3.77, 10.219, 20.7], [3.638, 6.552, 24.174], [3.158, 4.105, 21.545], [8.156, 8.761, 18.313], [4.134, 0.88, 19.121], [8.673, 9.278, 23.074], [10.017, 0.812, 22.518], [9.497, 8.081, 14.507], [9.029, 2.408, 24.752], [3.869, 7.991, 16.562], [1.965, 5.647, 22.14], [4.585, 1.298, 23.199], [5.414, 6.153, 16.744], [3.035, 2.351, 18.264], [8.307, 0.936, 23.633], [0.636, 1.198, 17.347], [10.298, 9.323, 21.834], [8.431, 4.063, 23.847], [8.877, 10.364, 20.41], [1.301, 0.886, 20.414], [6.155, 1.262, 19.697], [2.588, 7.679, 22.93], [1.583, 9.611, 22.678], [1.093, 2.926, 18.242], [1.806, 8.945, 16.635], [1.161, 7.5, 15.252], [8.235, 5.94, 17.608], [5.32, 4.001, 14.964], [0.918, 5.351, 16.072], [3.65, 5.376, 15.678], [1.212, 5.059, 19.482], [3.429, 8.132, 19.26], [9.508, 0.25, 14.93], [7.657, 2.614, 15.854], [4.782, 2.502, 12.47], [8.127, 6.028, 18.97], [6.984, 2.893, 18.156], [9.347, 6.613, 17.036], [6.582, 7.789, 16.086], [4.252, 4.764, 14.585], [5.321, 6.912, 18.535], [6.21, 1.663, 14.659], [0.277, 7.739, 14.196], [7.306, 5.303, 16.86], [1.966, 10.294, 15.145], [1.435, 3.889, 20.216], [7.738, 1.195, 13.206]]}, "structure_after_r2SCAN": {"cell_angstrom": [10.5, 10.5, 30.0], "elements": "Si O O Si Si Si Si O O Si Si O Si O O O O O O Si O O Si O O O O Si O Si O Si O O O O O O Si O O O Si O Si O Si Si O Si O Si Si O O Si O O O O O O O Si O Si O O O O O O O O O O Hf O O O O O O Hf Hf O Hf Hf Hf Hf O Hf O O Hf Hf Hf O O O O O O Hf Hf O O O O O O O Hf O O Hf O O O O O Hf O Hf O O O O O O O Hf O Hf O Hf Hf O O O Hf O Hf Hf O B O Ce O B Ce O O O O Ce O O B O Ce B O O O O", "tags": "1110011111001010100011011001101010001010101110000111001010011011011101011112112112111111121112112111212211211121221112212111221212211211211122111111111111111111111111", "positions_angstrom": [[9.45, 0.844, 13.41], [4.076, 4.31, 10.715], [3.237, 8.198, 11.682], [3.596, 3.694, 6.588], [5.059, 10.08, 8.408], [7.772, 4.794, 11.878], [3.31, 0.583, 14.464], [10.044, 10.363, 12.281], [10.294, 2.272, 13.462], [1.709, 7.576, 11.557], [6.963, 6.134, 8.175], [6.933, 4.547, 8.466], [9.937, 9.522, 10.908], [4.485, 0.013, 5.197], [6.216, 4.727, 12.237], [4.47, 0.942, 7.712], [4.751, 10.281, 14.735], [0.477, 1.61, 7.855], [4.698, 9.013, 7.26], [1.615, 8.083, 7.047], [3.896, 4.85, 13.337], [10.221, 5.755, 9.328], [4.222, 6.594, 6.541], [0.31, 4.095, 11.488], [8.053, 3.773, 10.642], [10.227, 4.294, 7.197], [6.672, 10.283, 8.574], [4.6, 8.969, 11.221], [2.85, 0.894, 12.9], [5.058, 1.201, 6.194], [8.708, 4.303, 13.076], [3.952, 9.093, 5.796], [9.978, 0.049, 9.666], [4.401, 7.62, 5.26], [2.312, 8.982, 5.837], [0.42, 6.954, 6.974], [0.944, 7.488, 12.97], [8.428, 6.353, 7.473], [4.263, 3.115, 9.606], [5.656, 6.439, 7.283], [0.737, 8.568, 10.708], [4.059, 3.789, 8.135], [3.968, 1.284, 11.8], [3.479, 1.83, 10.326], [7.232, 3.259, 9.356], [4.502, 2.638, 5.744], [7.608, 0.792, 7.675], [0.862, 3.185, 7.672], [8.03, 2.126, 8.547], [7.363, 7.628, 10.88], [8.786, 1.088, 17.831], [0.839, 4.928, 10.195], [9.959, 5.845, 7.713], [2.048, 3.235, 6.572], [8.502, 8.761, 10.863], [10.395, 0.1, 8.108], [6.899, 7.135, 9.418], [1.39, 3.783, 9.098], [3.802, 5.15, 5.939], [4.382, 9.383, 9.67], [4.89, 10.454, 11.824], [8.996, 0.065, 7.246], [0.571, 4.701, 14.106], [4.75, 4.111, 12.175], [0.916, 9.347, 7.848], [10.271, 3.848, 13.012], [5.804, 2.607, 9.729], [5.95, 8.121, 11.541], [6.688, 1.162, 6.359], [1.794, 6.122, 10.798], [2.917, 7.122, 7.455], [8.048, 6.359, 11.611], [4.281, 2.313, 20.732], [5.398, 4.324, 17.725], [0.76, 9.071, 19.893], [7.172, 0.25, 24.824], [4.066, 3.21, 16.633], [1.866, 7.532, 18.141], [9.102, 6.026, 23.184], [10.201, 3.665, 17.081], [2.062, 3.449, 16.291], [10.366, 3.986, 22.443], [0.645, 6.009, 19.924], [8.744, 8.892, 16.192], [9.733, 1.84, 16.275], [10.235, 2.399, 19.611], [10.486, 0.312, 19.031], [6.312, 5.705, 20.084], [0.613, 2.346, 21.51], [5.7, 5.826, 23.694], [9.579, 7.548, 21.034], [6.072, 2.21, 21.724], [5.678, 9.694, 18.472], [4.013, 9.418, 23.652], [7.321, 9.836, 19.844], [10.764, 5.931, 21.971], [8.039, 7.604, 22.478], [3.817, 2.016, 15.008], [10.588, 9.216, 17.262], [3.234, 10.016, 17.926], [7.084, 4.828, 24.668], [5.541, 1.705, 17.07], [0.804, 7.527, 22.948], [5.932, 9.869, 23.634], [5.536, 9.403, 16.472], [6.91, 8.224, 20.846], [7.846, 2.693, 22.735], [6.77, 5.965, 21.982], [6.891, 3.77, 20.115], [4.42, 5.242, 20.256], [2.424, 2.489, 22.569], [3.813, 7.653, 21.252], [3.176, 0.561, 22.397], [6.498, 7.897, 23.804], [7.27, 10.259, 15.781], [10.165, 7.627, 18.928], [1.944, 4.971, 18.224], [6.818, 0.282, 22.017], [5.058, 4.113, 22.671], [4.011, 10.193, 20.667], [3.946, 6.558, 24.196], [3.455, 4.109, 21.581], [8.467, 8.825, 18.387], [4.396, 0.91, 19.132], [8.981, 9.284, 23.096], [10.325, 0.818, 22.539], [9.716, 8.068, 14.591], [9.337, 2.413, 24.774], [4.178, 7.9, 16.547], [2.273, 5.652, 22.162], [4.893, 1.304, 23.221], [5.625, 6.193, 16.776], [3.276, 2.368, 18.275], [8.614, 0.942, 23.655], [0.855, 1.219, 17.365], [10.594, 9.329, 21.873], [8.738, 4.069, 23.869], [9.136, 10.394, 20.47], [1.599, 0.982, 20.314], [6.414, 1.295, 19.714], [2.896, 7.685, 22.952], [1.891, 9.616, 22.7], [1.33, 2.919, 18.308], [2.048, 8.908, 16.643], [1.4, 7.451, 15.266], [8.491, 5.953, 17.679], [5.52, 3.951, 14.907], [1.063, 5.305, 16.08], [3.868, 5.325, 15.702], [1.516, 5.086, 19.49], [3.741, 8.168, 19.304], [9.69, 0.278, 14.93], [7.878, 2.606, 15.864], [4.889, 2.491, 12.446], [8.394, 6.067, 19.038], [7.208, 2.926, 18.137], [9.603, 6.614, 17.102], [6.844, 7.826, 16.195], [4.444, 4.73, 14.589], [5.566, 6.912, 18.579], [6.392, 1.666, 14.683], [0.477, 7.712, 14.241], [7.542, 5.323, 16.947], [2.152, 10.256, 15.152], [1.732, 3.921, 20.231], [7.876, 1.173, 13.211]]}, "run_times": ["melt and quench of 2 cells with the learned potential PET-MAD, 64 runs (166 atoms): 3,548 to 6,232 s each on 4 vCPUs (AMD EPYC, Intel Xeon).", "r²SCAN relaxation, 127 runs (166 atoms): 503 to 9,206 s each on 16 vCPUs (AMD EPYC, Intel Xeon).", "HSE06 single point, 4 runs (166 atoms): 653 to 1,732 s each on 16 vCPUs (AMD EPYC, Intel Xeon)."]}